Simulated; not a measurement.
{"formula": "FeCoAl2", "space_group": "Pmma", "property": "orbital make-up of the electronic states", "method": {"name": "r²SCAN, with Löwdin's projections of the states", "program": "our DFT code", "known_error": "In our tests on 61 crystals, our DFT code and VASP agreed within 0.05 eV on a centre and 1 point on a share nine times in ten, but another choice of orbitals often changes a share by 10 to 60% of itself, and typically moves a centre by 0.1 eV, or by 0.3 for an early metal's d and 0.7 for a metal's p."}, "notes": ["Our DFT code projects the states on free atoms' orbitals, made orthogonal by Löwdin's method, and our own script averages over energy, so counts and shares are approximate.", "A shell's centre is the mean energy of the middle 80% of its filled states, over all its element's atoms, and its marks are the means around their 10% and 90% points. Its count includes its share of the bonds, so a formally empty shell has one too.", "Energies are from the Fermi level, and states are counted down to −12 eV, or −17 for Al 3p. A shell may have gaps between its marks, so its centre is a mean and needn't be a level. Weight in a distant band can pull a mark far out, and the centre too.", "Densities of states are of both spins, and are converged to about 5%, except beside narrow peaks and in dips. Those at the Fermi level are averaged over about 0.1 eV, so beside a steep edge they take in its tail.", "The rest of the states lies in shells that aren't named, such as most elements' outer s, or in no orbital, as between the atoms. Most metals' empty p shells aren't projected on, so their neighbours' counts and shares take in part of that weight.", "The remaining notes are on the crystal's structure and ground state.", "r²SCAN puts the magnetic metals Cr, Fe and Co too low in energy beside many of their compounds, so one that has been made can seem unstable, most of all where that element is among its competing phases.", "r²SCAN can give a metal moments that are too large, or that the real one lacks, and can choose the wrong order."], "values": {"filled_shells": {"Fe 3d": {"electrons_per_atom": 7.0, "centre_eV": -2.23, "lower_mark_eV": -4.3, "upper_mark_eV": -0.6}, "Co 3d": {"electrons_per_atom": 8.1, "centre_eV": -1.98, "lower_mark_eV": -3.9, "upper_mark_eV": -0.9}, "Al 3p": {"electrons_per_atom": 2.4, "centre_eV": -4.27, "lower_mark_eV": -8.2, "upper_mark_eV": -1.4}}, "states_at_the_fermi_level_per_eV_per_atom": 0.47, "mean_states_per_eV_per_atom_in_ranges_from_the_fermi_level": {"−1.5 to 0 eV": 0.97, "−0.3 to 0 eV": 0.43, "0 to 0.3 eV": 0.54, "0 to 1.5 eV": 0.52}, "shares_at_the_fermi_level_percent": {"Fe 3d": 60, "Co 3d": 19, "Al 3p": 12, "the rest": 8}, "states_at_the_fermi_level_per_eV_per_atom_of_its_element": {"Fe 3d": 1.13, "Co 3d": 0.36, "Al 3p": 0.11}}, "structure": {"cell": {"a": 4.081, "b": 2.83, "c": 8.173}, "sites": [["Fe", "2e", 0.25, 0, 0.1267], ["Co", "2e", 0.25, 0, 0.6235], ["Al", "2f", 0.25, 0.5, 0.3801], ["Al", "2f", 0.25, 0.5, 0.8696]], "relaxed_in": "r²SCAN", "starting_structure": "a calculated one from the Alexandria database"}, "ground_state": {"method": "r²SCAN", "program": "our DFT code", "energy_above_hull_meV_per_atom": 41, "magnetic_order": "antiferromagnetic"}, "notes_on_the_results": {"notes": ["Within 1.5 eV of the Fermi level the density of states, per eV and atom and averaged over about 0.1 eV, is highest (1.89) at the lower end of that range. Within 1.5 eV of the Fermi level it is lowest (0.29) at +1.40 eV.", "The remaining notes are on the crystal's structure and ground state.", "Another structure of this formula, one built by analogy with a form of CoNiAl₂, in space group P4/mmm, lies 26 meV per atom below the crystal."]}, "run_times": {"this_property": ["Our DFT code, r²SCAN single point with density of states (8 atoms, 585 k-points, 2,944-point k-mesh for the density of states, spin-polarised): 80 s on 16 vCPUs (AMD EPYC)."]}}